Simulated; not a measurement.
{"formula": "TmCd", "space_group": "Pm-3m", "property": "relaxed structure and ground state", "method": {"name": "r²SCAN0", "program": "our DFT code", "in_general": "The crystal is relaxed with density functional theory in our DFT code, a plane-wave PAW code, using r²SCAN0, a hybrid of r²SCAN with a quarter of exact exchange, with spin. DFT starts from a learned potential's guess (PET-MAD or PET-OMat) where that lies near the starting structure, and from the starting structure too where the guess goes far. A few collinear magnetic orders are tried wherever a moment survives, and the relaxation keeps the starting symmetry unless such an order lowers it. All this is at 0 K, for perfectly ordered crystals, without zero-point energy, spin–orbit coupling, a Hubbard U or long-range dispersion forces. Here r²SCAN relaxes each crystal first and searches its magnetic orders. r²SCAN0 then relaxes it again on a coarser k-mesh, and its energy is corrected to the usual mesh by the change that r²SCAN shows between the two. In HSE06, where we tested it, that leaves an error of about 2 meV per atom in an insulator, and up to 20 in a metal. Where both functionals give a crystal no moments and a gap of over 0.15 eV, and r²SCAN shows that the coarser mesh displaces its structure, that is corrected in the same way.", "caveats": ["Holding 4f in the core can leave false steps in formation energy against La and Lu, which keep it in the valence. We haven't measured them in r²SCAN0. A frozen 4f shell overstates the lanthanides' contraction. In our r²SCAN tests against measured cells, insulators' volumes were typically 2% too large with Pr or Nd and 1 to 2% too small with Dy to Tm, against 0.5% too large with Y, La or Lu.", "Our PAW files hold the 4f electrons of Tm in the core, as those of a trivalent ion, so its 4f moments and levels are left out unless a method treats that shell by name."]}, "notes": ["Tm is calculated as trivalent, with its 4f electrons held in the core, so their moment and levels are left out. Its PAW file is pslibrary's, regenerated by Quantum ESPRESSO 7.5's atomic code with an added f projector that was set by agreement with VASP.", "Holding 4f in the core can leave false steps in formation energy against La and Lu, which keep it in the valence. We haven't measured them in r²SCAN0. A frozen 4f shell overstates the lanthanides' contraction. In our r²SCAN tests against measured cells, insulators' volumes were typically 2% too large with Pr or Nd and 1 to 2% too small with Dy to Tm, against 0.5% too large with Y, La or Lu.", "r²SCAN0 began from r²SCAN's result, and ran on a coarser k-mesh. Its energy is corrected to the usual mesh by the change that r²SCAN shows between the two, which in a metal leaves it uncertain by 5 to 20 meV per atom."], "values": {"volume_Å3_per_atom": 24.67, "density_g_per_cm3": 9.47, "formation_energy_eV_per_atom": -0.376, "band_gap_eV": 0.0, "magnetic_order_without_4f_moments": "none"}, "structure": {"cell": {"a": 3.668}, "sites": [["Tm", "1a", 0, 0, 0], ["Cd", "1b", 0.5, 0.5, 0.5]], "relaxed_in": "r²SCAN0", "starting_structure": "a measured one from the Crystallography Open Database", "before_relaxation": {"space_group": "Pm-3m", "cell": {"a": 3.645}, "sites": [["Tm", "1a", 0, 0, 0], ["Cd", "1b", 0.5, 0.5, 0.5]]}}, "measured": ["Measured at an unlisted temperature: a = 3.645 Å (Dopovidi Akademii Nauk Ukrains'koi RSR, page 1025, 1966; COD 1524774). The relaxed volume is 1.9% larger."], "notes_on_the_results": {"notes": ["Relaxed TmCd: space group Pm-3m, 2 atoms in the primitive cell, 24.67 Å³ per atom, 9.47 g/cm³", "Neighbours: Tm has 8 Cd at 3.18 Å and 6 Tm at 3.67 Å. Cd has 8 Tm at 3.18 Å and 6 Cd at 3.67 Å.", "Formation energy: −0.376 eV per atom, from hcp Tm (space group P6_3/mmc, with weak ferromagnetic 5d moments in r²SCAN0) and hcp Cd (space group P6_3/mmc).", "Magnetism: no moments. Tm's 4f moment is left out, since its 4f electrons are held in the core. No lower state with moments came from a search in r²SCAN.", "r²SCAN had relaxed the crystal to 24.67 Å³ per atom.", "Band gap (r²SCAN0): none, so it is a metal."]}, "run_times": {"this_calculation": ["The learned potential PET-OMat, first guess at the structure, which DFT may not use (2 atoms): 10 s on 4 vCPUs (Intel Xeon).", "Our DFT code, r²SCAN single point, 10 runs: from 3 s (2 atoms, 1,024 k-points, spin-polarised, light settings) to 8 s (2 atoms, 4,394 k-points) on 4 vCPUs, summing to 51 s.", "Our DFT code, r²SCAN relaxation, 2 runs (2 atoms, 5 steps): 5 s (2,048 k-points) and 10 s (4,394 k-points) on 4 vCPUs.", "Our DFT code, r²SCAN0 relaxation (2 atoms, 864 k-points, 2 steps): 61 s on 16 vCPUs (Intel Xeon).", "Together these used 21 vCPU-minutes."]}}